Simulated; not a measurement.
{"formula": "LiV2F6", "space_group": "P4_2/mnm", "property": "plasma frequency and Fermi velocity", "method": {"name": "r²SCAN+U (U = 1 eV on V)", "program": "The DFT code and BoltzTraP2 26.3.1", "known_error": "In our tests on 28 metals, its plasma frequencies missed the measured ones by 13% in the median and were mostly too high, most of all in the magnets Fe and FeSn, at 1.7 and 2.6 times the measured."}, "notes": ["BoltzTraP2 interpolated the bands from 256 irreducible k-points. The sums over the Fermi surface are at 300 K, without spin–orbit coupling. The plasma frequency is Drude's, unscreened. All electrons are taken to have one mean free path λ, which isn't calculated. Correlations that make electrons heavier are left out.", "These figures depend on the U, and this method can leave a real Mott insulator metallic.", "These are the figures of the magnetic order that is given, and can change much with that order.", "The remaining notes are on the crystal's structure and ground state.", "r²SCAN+U can choose the wrong magnetic order, or give one to a crystal that really has none."], "caution": "Some of these results are doubtful; see the notes after them.", "values": {"plasma_frequency_eV": 0.45, "rms_fermi_velocity_1e5_m_per_s": 0.75, "resistivity_times_mean_free_path_1e-16_ohm_m2": 193, "lowest_plasma_frequency_eV": 0.45, "highest_plasma_frequency_eV": 0.46, "resistivity_times_mean_free_path_along_best_axis_1e-16_ohm_m2": 180, "resistivity_times_mean_free_path_along_worst_axis_1e-16_ohm_m2": 199, "spin_polarisation_of_current_percent": 100}, "structure": {"cell": {"a": 4.669, "c": 9.267}, "sites": [["Li", "2a", 0, 0, 0], ["V", "4e", 0, 0, 0.3327], ["F", "4f", 0.3045, 0.3045, 0], ["F", "8j", 0.3011, 0.3011, 0.3316]], "relaxed_in": "r²SCAN+U (U = 1 eV on V)", "starting_structure": "a calculated one from the Materials Project"}, "ground_state": {"method": "r²SCAN+U", "program": "dft", "energy_above_hull_meV_per_atom": 0, "magnetic_order": "ferromagnetic"}, "notes_on_the_results": {"notes": ["The plasma frequency is 0.46 eV in the ab plane and 0.45 along c, with a root mean square of 0.45.", "The resistivity times λ is 199 × 10⁻¹⁶ Ω m² in the ab plane and 180 along c, with a harmonic mean of 193.", "The mean plasma frequency is 0.45 eV for the majority spin and 0.00 eV for the minority spin, which add in squares. In these sums the two spins have 0.16 and 0.00 states per eV and atom. With one relaxation time, the current's spin polarisation is 100%, in favour of the majority spin.", "In this method it has few carriers, whose number rests on a slight overlap of the bands, so these figures are only rough.", "The remaining notes are on the crystal's structure and ground state.", "The crystal comes out as a metal with its U, which suits insulators: a U favours moments, and an order of charges or orbitals that would open a gap can be missed."]}, "run_times": {"this_property": ["r²SCAN+U single point with band energies, 5 runs (18 atoms, 512 k-points, spin-polarised): from 19 s (bands at 50 k-points) to 36 s (bands at 320 k-points) on 16 vCPUs (AMD EPYC), summing to 2.4 min.", "BoltzTraP2, band interpolation and Boltzmann transport, 3 runs (18 atoms, 4 bands): from 2 s (50 irreducible k-points) to 3 s (256 irreducible k-points) on 4 vCPUs (AMD EPYC), summing to 7 s.", "Together these used 39 vCPU-minutes."]}}